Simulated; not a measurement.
{"formula": "Bi4Te3S3", "space_group": "R3m", "property": "Bader charges", "method": {"name": "r²SCAN+rVV10, with Bader's analysis of the density", "program": "our DFT code", "known_error": "In our tests on over 100 crystals, our DFT code's and VASP's mean charges of an element differed by 0.01 e in the median, and by about 0.3 e at most, in perchlorates, where our DFT code's match a calculation with all the electrons."}, "notes": ["Sites are numbered by element in the order of the structure's list, and are given only where an element's atoms differ by 0.05 e or more.", "A Bader charge is not an oxidation state: in a salt it's usually smaller, and in an alloy it also counts how the atoms share the space.", "Our own script averages the atoms' charges, and gives any maximum of the density on a bond between two like atoms of a non-metal or metalloid to those atoms.", "The values leave out spin–orbit coupling.", "The remaining notes are on the crystal's structure and ground state.", "Without spin–orbit coupling, the gap in r²SCAN+rVV10 of a compound of Pb, Bi or Po can be far wider than the real one, as it is in PbTe and Bi₂Te₃.", "With spin–orbit coupling a gap in r²SCAN+rVV10 is usually too narrow, so it needn't be nearer the real one than the gap without."], "values": {"mean_charges_e": {"Bi": 1.04, "Te": -0.43, "S": -0.96}, "charges_of_unlike_sites_e": {"Bi1": 1.33, "Bi2": 0.93, "Bi3": 0.96, "Bi4": 0.93, "Te1": -0.47, "Te2": -0.4, "Te3": -0.42, "S1": -1.01, "S2": -0.85, "S3": -1.0}, "mean_basin_volumes_Å3": {"Bi": 24.6, "Te": 40.0, "S": 28.2}}, "structure": {"cell": {"a": 4.197, "c": 59.629}, "sites": [["Bi", "3a", 0, 0, 0], ["Bi", "3a", 0, 0, 0.1012], ["Bi", "3a", 0, 0, 0.4937], ["Bi", "3a", 0, 0, 0.6072], ["Te", "3a", 0, 0, 0.1907], ["Te", "3a", 0, 0, 0.4045], ["Te", "3a", 0, 0, 0.9103], ["S", "3a", 0, 0, 0.3038], ["S", "3a", 0, 0, 0.689], ["S", "3a", 0, 0, 0.7979]], "relaxed_in": "r²SCAN+rVV10", "starting_structure": "a calculated one from the Materials Project"}, "ground_state": {"method": "r²SCAN+rVV10", "program": "our DFT code", "energy_above_hull_meV_per_atom": 14, "magnetic_order": "none"}, "run_times": {"this_property": ["Our DFT code, r²SCAN+rVV10 single point with Bader charges (10 atoms, 169 k-points): 25 s on 4 vCPUs (AMD EPYC)."]}}